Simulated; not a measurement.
{"formula": "SrMg2MoN4", "space_group": "Pmn2_1", "property": "orbital make-up of the electronic states", "method": {"name": "r²SCAN, with Löwdin's projections of the states", "program": "our DFT code", "known_error": "In our tests on 61 crystals, our DFT code and VASP agreed within 0.05 eV on a centre and 1 point on a share nine times in ten, but another choice of orbitals often changes a share by 10 to 60% of itself, and typically moves a centre by 0.1 eV, or by 0.3 for an early metal's d and 0.7 for a metal's p."}, "notes": ["Our DFT code projects the states on free atoms' orbitals, made orthogonal by Löwdin's method, and our own script averages over energy, so counts and shares are approximate.", "A shell's centre is the mean energy of the middle 80% of its filled states, over all its element's atoms, and its marks are the means around their 10% and 90% points. Its count includes its share of the bonds, so a formally empty shell has one too.", "What a shell has below the lowest energy that is counted, as in the 2s bands of N, O and F, is left out, so its count can be short.", "Energies are from the valence-band top, and states are counted down to −12 eV. A shell may have gaps between its marks, so its centre is a mean and needn't be a level. Weight in a distant band can pull a mark far out, and the centre too.", "The shares of the highest filled and the lowest empty state are means over any states that are degenerate with them. Those within 0.3 eV can differ, since a flatter band nearby can outweigh that state.", "The rest of the states lies in shells that aren't named, such as most elements' outer s, or in no orbital, as between the atoms. Most metals' empty p shells aren't projected on, so their neighbours' counts and shares take in part of that weight.", "The empty d shell of Sr is projected on for the shares, and not for the counts.", "The d shell of Sr is wide enough to take in part of the neighbours' states, so its weight in the filled states can be too high.", "The remaining notes are on the crystal's structure and ground state.", "The gap in r²SCAN is typically 20 to 30% too narrow, by our tests."], "values": {"filled_shells": {"Mo 4d": {"electrons_per_atom": 3.8, "centre_eV": -3.32, "lower_mark_eV": -4.1, "upper_mark_eV": -2.2}, "N 2p": {"electrons_per_atom": 4.5, "centre_eV": -1.79, "lower_mark_eV": -3.8, "upper_mark_eV": -0.3}}, "shares_within_0.3_eV_of_the_valence_band_top_percent": {"N 2p": 92, "Sr 4d": 3, "Mo 4d": 1, "the rest": 4}, "shares_within_0.3_eV_of_the_conduction_band_bottom_percent": {"Mo 4d": 49, "N 2p": 22, "Sr 4d": 10, "the rest": 19}, "shares_of_the_highest_filled_state_percent": {"N 2p": 94, "Sr 4d": 1, "Mo 4d": 1, "the rest": 4}, "shares_of_the_lowest_empty_state_percent": {"Mo 4d": 52, "N 2p": 19, "Sr 4d": 9, "the rest": 19}}, "structure": {"cell": {"a": 7.458, "b": 5.736, "c": 5.467}, "sites": [["Sr", "2a", 0, 0.1821, 0], ["Mg", "4b", 0.2467, 0.3286, 0.4843], ["Mo", "2a", 0, 0.8035, 0.4766], ["N", "2a", 0, 0.1313, 0.5218], ["N", "2a", 0, 0.7565, 0.1394], ["N", "4b", 0.2009, 0.6647, 0.6103]], "relaxed_in": "r²SCAN", "starting_structure": "a calculated one from the Alexandria database"}, "ground_state": {"method": "r²SCAN", "program": "our DFT code", "energy_above_hull_meV_per_atom": 25, "magnetic_order": "none"}, "run_times": {"this_property": ["Our DFT code, r²SCAN single point with density of states, 2 runs (16 atoms, 100 k-points, 800-point k-mesh for the density of states): 54 to 55 s each on 16 vCPUs (AMD EPYC).", "Of these, the runs added for the analysis of the shells (methods run: r²SCAN) used 14 vCPU-minutes.", "Of these, the runs added for the analysis of the band edges (methods run: r²SCAN) used 15 vCPU-minutes.", "A calculation may also rest on runs that weren't added for it."]}}